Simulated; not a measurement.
{"formula": "CICl2F3", "space_group": "Cmce", "property": "effective masses", "method": {"name": "r²SCAN+rVV10 without spin–orbit coupling or phonons, as the bare bands' conductivity masses, averaged over each edge's carriers at 300 K", "program": "The DFT code and BoltzTraP2 26.3.1", "known_error": "We have no test on crystals of molecules or on bands as narrow as its electrons', whose masses depend strongly on the functional, and whose real carriers often hop as small polarons."}, "notes": ["A carrier's mass is the harmonic mean over directions.", "The distance to the next band is the least at one k-point, among the states within 0.1 eV of the edge.", "Values are capped at 50 mₑ. A heavier mass is only rough, and the interpolation's noise can make it far too light.", "Coordinates of k are in the reciprocal axes of the conventional cell.", "The remaining notes are on the crystal's structure and ground state.", "In a crystal of molecules, the gap in r²SCAN+rVV10 was typically 35 to 45% narrower than by G₀W₀ in our tests."], "values": {"electron_mass_mₑ": 4.5, "electron_masses_by_direction_mₑ": {"along b": 2.1, "along c": 9.2, "along a": 13}, "electron_density_of_states_mass_mₑ": 6.6, "effective_density_of_conduction_states_at_300_K_per_cm3": 4.2e+20, "conduction_bottom_at": "zone-boundary point k = (0, 1, 0)", "distance_to_the_next_conduction_band_eV": 0.0, "hole_mass_mₑ": 1.3, "hole_masses_by_direction_mₑ": {"along b": 0.71, "along a": 1.2, "along c": "over 50"}, "hole_density_of_states_mass_mₑ": 2.2, "effective_density_of_valence_states_at_300_K_per_cm3": 8.4e+19, "valence_top_at": "zone-boundary point k = (0, 1, 0)", "distance_to_the_next_valence_band_eV": 0.0}, "structure": {"cell": {"a": 6.784, "b": 8.006, "c": 20.997}, "sites": [["C", "8f", 0, 0.2033, 0.0654], ["I", "8f", 0, 0.1406, 0.1698], ["Cl", "8f", 0, 0.0536, 0.6932], ["Cl", "8f", 0, 0.1502, 0.8704], ["F", "8f", 0, 0.1345, 0.5569], ["F", "16g", 0.1591, 0.1363, 0.0402]], "relaxed_in": "r²SCAN+rVV10", "starting_structure": "a measured one from the Crystallography Open Database"}, "ground_state": {"method": "r²SCAN+rVV10", "program": "dft", "energy_above_hull_meV_per_atom": 149, "magnetic_order": "none"}, "notes_on_the_results": {"notes": ["Holes, whose edge lies at the zone-boundary point k = (0, 1, 0): 0.71 mₑ along b, 1.21 along a and 210 along c, with a harmonic mean of 1.34. Their density-of-states mass, with all bands and valleys, is 2.25 mₑ. At the edge's own wavevector, the next band lies 0.01 eV lower. Among the states within 0.1 eV of the edge, that vertical distance falls to zero."]}, "run_times": {"this_property": ["r²SCAN+rVV10 single point with band energies, 5 runs (28 atoms, 24 k-points): from 18 s (bands at 32 k-points) to 2.5 min (bands at 251 k-points) on 16 vCPUs (Intel Xeon), summing to 6.3 min.", "BoltzTraP2, band interpolation and Boltzmann transport (28 atoms, 8 bands, 421 irreducible k-points): 3 s on 4 vCPUs (Intel Xeon).", "Together these used 1.7 vCPU-hours."]}}